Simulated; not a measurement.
{"formula": "LaNiIr2", "space_group": "R-3m", "property": "relaxed structure and formation energy", "method": {"name": "r²SCAN", "program": "dft", "known_error": "On alloys and other crystals with few anions or none in our tests, it missed measured formation enthalpies by 0.05 eV per atom and volumes by 1.5% on average. Its competing phases and elements may have used any of our builds. Put on one zero, their energies agreed within 0.13 meV per atom in nine of ten, but about one magnetic run in fifty ended in another state."}, "notes": ["A learned potential took the relaxation's first steps, and DFT finished it. No distortion of lower symmetry was looked for, except any that an order of spins or orbitals brings, so the crystal may be unstable against one.", "The values with spin–orbit coupling rest on a further run, with no atom moved. All the others leave it out.", "The hull is built from a list of measured and predicted phases of these elements, in the same method. Most of those were relaxed by a learned potential and then loosely by DFT, which in a few left the potential's cell as it was.", "In our tests the cohesive energies of 22 transition metals missed by 0.4 eV per atom on average, and a compound carries its elements' errors in proportion.", "The states at the Fermi level are averaged over about 0.1 eV.", "A label such as La1 counts that element's sites, in the structure's order.", "The formation energy is relative to double hcp La, ferromagnetic fcc Ni and fcc Ir.", "Our list of phases has no other structure of this formula, so none was compared."], "structure": {"cell": {"a": 5.355, "c": 25.125}, "sites": [["La", "3a", 0, 0, 0], ["La", "6c", 0, 0, 0.1401], ["Ni", "3b", 0, 0, 0.5], ["Ni", "6c", 0, 0, 0.3326], ["Ir", "18h", 0.1663, 0.8337, 0.4128]], "relaxed_in": "r²SCAN", "before_relaxation": {"source": "a calculated one from the Alexandria database", "space_group": "R-3m", "cell": {"a": 5.385, "c": 25.326}, "sites": [["La", "3a", 0, 0, 0], ["La", "6c", 0, 0, 0.14], ["Ni", "3b", 0, 0, 0.5], ["Ni", "6c", 0, 0, 0.3328], ["Ir", "18h", 0.1665, 0.8335, 0.4133]]}}, "values": {"formation_energy_eV_per_atom": -0.582, "energy_above_hull_meV_per_atom": 10, "cohesive_energy_eV_per_atom": 6.29, "band_gap_eV": 0.0, "states_at_fermi_level_per_eV_per_atom": 0.65, "unenhanced_sommerfeld_coefficient_mJ_per_K2_per_mol_of_atoms": 1.53, "density_g_per_cm3": 13.94, "volume_Å3_per_atom": 17.33, "magnetic_order": "none", "formation_energy_with_spin_orbit_eV_per_atom": -0.588, "band_gap_with_spin_orbit_eV": 0.0, "states_at_fermi_level_with_spin_orbit_per_eV_per_atom": 0.66, "dimensions_of_bonding": 3, "is_polar": false, "nearest_neighbours_Å": {"Ni–Ir": 2.51, "La–Ir": 3.08, "La–Ni": 3.09}, "neighbours": {"La1": "6 Ni at 3.09 Å, 12 Ir at 3.34 Å and 2 La at 3.52 Å", "La2": "9 Ir (6 at 3.08 and 3 at 3.25 Å), 3 Ni at 3.16 Å and 4 La (3 at 3.37 and 1 at 3.52 Å)", "Ni1": "6 Ir at 2.68 Å and 6 La at 3.16 Å [icosahedron]", "Ni2": "6 Ir (3 at 2.51 and 3 at 2.54 Å), 3 La at 3.09 Å and 3 Ni at 3.09 Å", "Ir": "3 Ni (1 at 2.51, 1 at 2.54 and 1 at 2.68 Å), 4 Ir (2 at 2.67 and 2 at 2.68 Å) and 5 La (2 at 3.08, 1 at 3.25 and 2 at 3.34 Å) [icosahedron]"}, "lowest_mixture_of_other_formulas": [{"formula": "LaIr2", "space_group": "Fd-3m", "share_of_atoms": 0.5, "formation_energy_eV_per_atom": -0.781, "structure_is_from": "the Materials Project"}, {"formula": "LaNi3Ir2", "space_group": "P6/mmm", "share_of_atoms": 0.5, "formation_energy_eV_per_atom": -0.404, "structure_is_by_analogy": true}], "energy_above_that_mixture_meV_per_atom": 10}, "notes_on_the_results": {"notes": ["The relaxed crystal is itself among the listed phases, one from Alexandria.", "No lower state came from starting with parallel or opposed spins."]}, "run_times": {"relaxation_and_ground_state": ["The learned potential PET-OMat, first guess at the structure, which DFT may not use (12 atoms): 10 s on 4 vCPUs (AMD EPYC).", "r²SCAN single point, 9 runs (12 atoms): from 12 s (196 k-points, light settings) to 30 s (196 k-points, spin-polarised, light settings) on 4 vCPUs (AMD EPYC), summing to 3.2 min.", "r²SCAN single point, 3 runs (24 atoms, spin-polarised, light settings): from 19 s (98 k-points) to 37 s (100 k-points) on 16 vCPUs (AMD EPYC), summing to 90 s.", "r²SCAN relaxation (12 atoms, 196 k-points, 4 steps): 12 s on 16 vCPUs (AMD EPYC).", "r²SCAN single point with band energies (12 atoms, 256 k-points, bands at 150 k-points): 16 s on 16 vCPUs (AMD EPYC).", "r²SCAN single point with density of states (12 atoms, 108 k-points, 864-point k-mesh for the density of states): 13 s on 16 vCPUs (AMD EPYC).", "r²SCAN+SOC single point with density of states (12 atoms, 108 k-points, 864-point k-mesh for the density of states): 37 s on 16 vCPUs (AMD EPYC).", "Together these used 58 vCPU-minutes."]}}